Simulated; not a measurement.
{"property": "core-level binding energies and their shifts (XPS)", "surface": "bare monoclinic ZrO₂(-111)", "species": "What this step leaves on the surface.", "step": "Further dissociation, on bare monoclinic ZrO₂(-111): first HfCl₄ dissociates at its bond to Cl; and in this step the fragment gives Cl to the face", "equation": "HfCl₃* → HfCl₂* + Cl*", "notation": "A star marks what is bound to the surface.", "molecules": ["HfCl₄, hafnium tetrachloride"], "structure_from": "r²SCAN+rVV10 in our DFT code relaxed it, after a search with a learned potential. In that functional the step's energy is +0.45 eV, where a negative one is downhill. That doesn't show that the step occurs, and the product may have lower forms.", "series": ["Core levels after a step on several surfaces: first HfCl₄ dissociates at its bond to Cl; and in this step the fragment gives Cl to the face, changing the surface", "Core levels after a step on bare monoclinic ZrO₂(-111): first MCl₄ dissociates at its bond to Cl; and in this step the fragment gives Cl to the face, changing the central atom M", "Core levels after a step on bare monoclinic ZrO₂(-111): first HfL₄ dissociates at its bond to L; and in this step the fragment gives L to the face, changing the ligand L", "Core levels after a step on bare monoclinic ZrO₂(-111): HfCl₄ loses one Cl after another, the first as it arrives from the gas, changing the number of ligands already lost"], "slab": "The slab was cut from the bulk crystal, with 3 trilayers, of which the lowest is held. Its back is bare and relaxed. Here its cell has 72 O, 36 Zr, Hf and 4 Cl in all, on 1.33 nm², which makes 0.75 of the added species per nm².", "definition": "A binding energy is the energy that takes one electron out of that atom's core shell, with the other electrons relaxed and the nuclei held, as in the main line of an X-ray photoelectron spectrum (XPS). It counts from the clean face's vacuum level, with the substrate's own lines held where they are on the clean face, as spectra are aligned in practice. A measured spectrum counts from the sample's Fermi level, and so lies several eV lower, so it's the distances between the lines here, the substrate's included, that compare with one. A shift is this line less the other, so that a positive one is a higher binding energy. Its initial-state part is the change in the depth of the shell's Kohn–Sham level without a hole, and its final-state part is the rest, which is negative where the hole is better screened. Satellites, multiplets and vibrations are left out.", "method": "Plane-wave PAW DFT in VASP 6.6.1, in r²SCAN, HSE06 and PBEsol, all on that one structure, with a cutoff of 450 eV, real-space projectors, Gaussian smearing of 0.05 eV, the Γ point, and the Coulomb kernel cut off across the vacuum. The PAW files are O, Zr_sv, Hf_sv_GW and Cl_GW. Each energy is the difference of two self-consistent total energies, with and without the hole (ΔSCF). The hole is spherical and has no spin, and the rest of the core is frozen. The runs have no spin. The electron leaves the slab. Our own classical correction turns the thin slab, with a hole in every cell, into a thick solid with one hole. It treats the hole as a charge in a layered dielectric (after Komsa and Pasquarello, Phys. Rev. Lett. 110, 095505, 2013), whose permittivity is the slab's own answer to a field in r²SCAN. With a hole the bands' fillings are held, with few or no empty bands, so VASP's warnings of too few bands and of their order are expected. The energy is minimised until a step gains under 3 meV, or for at most 16 steps (twice, if those still gain over 30), in PBEsol from the ground state's orbitals, and then in each other functional from the last one's. That aims at the state which grows out of the ground state, though where the hole pulls an empty level down, electrons can drift into it. Charges are Bader's, from critic2, and count the hole's own. They're only a rough guide to a shift, since a hole makes its atom's basin swell, and the border between two atoms of one element moves easily. So a species' gain of Bader electrons overstates what the hole draws from the slab, most of all where its atom is bonded to the surface. A bond here is a distance within about 0.4 Å of the sum of two covalent radii.", "scale": "The calculation gives only differences, so each functional is made to match one measured line of each element, which no shift depends on: Hf 4f7/2 at 14.2 eV from the Fermi level in hafnium (as given by the X-Ray Data Booklet), with HSE06 made to match r²SCAN on HfCl4 gas instead; Cl 2p3/2 at 207.39 eV in HCl gas (as given by Beach, 1985); Zr 3d5/2 at 178.8 eV from the Fermi level in zirconium (as given by the X-Ray Data Booklet), with HSE06 made to match r²SCAN on ZrCl4 gas instead; O 1s at 539.9 eV in H2O gas (as given by Ozaki et al., 2016). ", "known_errors": "Our lab check was on OH, water and small molecules on oxides, half of them on TiO₂. r²SCAN missed 14 measured shifts between two lines of one element in one sample by 0.30 eV on average, or 11% of their mean size (HSE06 by 0.31 eV and PBEsol by 0.29 eV), and by 1.1 at most, and had the right sign in 14 of the 14 of 0.2 eV or more. It missed 4 distances between lines of unlike elements by 0.34 eV on average, or 0.16% (HSE06 by 0.26 eV and PBEsol by 0.53 eV), and by 0.5 at most. That met our own marks. It had no case like this one, with such a species on this sort of substrate, so these values' errors may be larger. A transition metal's own line in a compound is less sure: r²SCAN missed 6 measured shifts of Ti, Cr, Fe and Co between gases by 0.45 eV on average, or 18% (HSE06 by 0.30 eV). The scale of Hf and Zr is set in a metallic crystal, and carries over to other materials less well. On such scales r²SCAN's binding energies of gases were off from measurements by -0.1 to +0.1 eV for Sn, -1.2 to -0.3 eV for Ti, -1.1 to -0.3 eV for Cr, +0.3 to +0.4 eV for Fe and +0.2 to +0.9 eV for Co (at most 0.3%), and no other element was tested. A distance between such a line and another element's has that error too, and shifts between like compounds should be surer. On the molecules by which we chose the PAW files, r²SCAN's shifts differed on average from those of all-electron PySCF, whose whole core relaxes, by 0.04 eV for Hf (2%; 3 molecules; 0.25 eV in the final-state part alone), 0.09 eV for Cl (3%; 7 molecules; 0.03 eV in the final-state part alone), 0.05 eV for Zr (2%; 4 molecules; 0.05 eV in the final-state part alone) and 0.03 eV for O (2%; 8 molecules; 0.05 eV in the final-state part alone). In tests on a few insulators and semiconductors, a line moved by 0.03 eV on average and 0.16 at most with the holes twice as far apart, at the same coverage (21 holes, in PBEsol); by 0.03 eV on average and 0.10 at most with a thicker slab (9 holes, in PBEsol); by 0.01 eV on average and 0.08 at most with a finer k-mesh (15 holes, in PBEsol); by 0.03 eV on average and 0.13 at most with a cutoff of 600 eV and exact projectors (9 holes, in r²SCAN). Between our thin slabs of one compound, the distance of the substrate's own lines from each other varies by up to about 0.4 eV (0.7 in SrTiO₃). No shift of a surface species from a free molecule was checked against measurements, and such a one also has the error of the face's vacuum level. The lines are for this coverage, and include the field of the species in the other cells. In three PBEsol tests outside metals, a quarter of the coverage moved a line by 0.14 to 0.37 eV, or 14 to 27% of the species' change to the vacuum level. A line also depends on its structure: bonds 0.02 Å shorter moved one molecule's Hf 4f by 0.22 eV.", "not_calculated": "The lines of 1 further sort of atom in or beside the species.", "substrate": {"about": "Its own lines are of a hole on one atom near the clean slab's middle, which is only 4 Å under its outermost atoms, moved by their initial-state shifts to the mean of that element's atoms there.", "binding_energy_eV": {"Zr 3d5/2": {"r²SCAN": 186.73, "HSE06": 186.76, "PBEsol": 186.43}, "O 1s": {"r²SCAN": 535.15, "HSE06": 535.18, "PBEsol": 535.34}}, "standard_deviation_of_those_atoms'_levels_in_r²SCAN_eV": {"Zr": 0.09, "O": 0.29}, "electronic_permittivity_in_the_slab's_middle_in_r²SCAN": 4.9, "change_of_the_vacuum_level_from_the_clean_face's_in_r²SCAN_eV": 0.84}, "lines": [{"line": "Hf 4f7/2", "atom": "Hf1", "which_is": "Hf in Cl2Hf, bonded to 2 Cl, and to 3 O of the surface", "atoms_like_it_with_itself": 1, "bond_lengths_ang": {"Cl": [2.33, 2.53], "surface O": [1.99, 2.04, 2.07]}, "height_over_the_clean_face's_outermost_heavy_atom_ang": 1.0, "binding_energy_eV": {"r²SCAN": 21.92, "HSE06": 21.96, "PBEsol": 21.58}, "shifts": [{"from": "free HfCl4's Hf bonded to 4 Cl", "eV": {"r²SCAN": -2.34, "HSE06": -2.31, "PBEsol": -2.31}, "initial-state_part_in_r²SCAN_eV": -1.13, "final-state_part_in_r²SCAN_eV": -1.21}], "in_r²SCAN": {"bader_charge_without_and_with_the_hole_e": [2.46, 2.54], "species'_gain_of_bader_electrons_with_the_hole": 0.56, "correction_for_the_hole's_images_already_included_eV": 2.46}}, {"line": "Cl 2p3/2", "atom": "Cl2", "which_is": "Cl, bonded to 2 Zr of the surface", "atoms_like_it_with_itself": 2, "bond_lengths_ang": {"surface Zr": [2.52, 3.14]}, "height_over_the_clean_face's_outermost_heavy_atom_ang": 0.8, "binding_energy_eV": {"r²SCAN": 203.17, "HSE06": 203.2, "PBEsol": 203.24}, "shifts": [{"from": "free HfCl4's Cl bonded to Hf", "eV": {"r²SCAN": -2.96, "HSE06": -2.95, "PBEsol": -2.9}, "initial-state_part_in_r²SCAN_eV": -1.52, "final-state_part_in_r²SCAN_eV": -1.44}], "in_r²SCAN": {"bader_charge_without_and_with_the_hole_e": [-0.7, 0.03], "species'_gain_of_bader_electrons_with_the_hole": 0.21, "correction_for_the_hole's_images_already_included_eV": 2.38}}, {"line": "Cl 2p3/2", "atom": "Cl3", "which_is": "Cl in Cl2Hf, bonded to Hf, and to Zr of the surface", "atoms_like_it_with_itself": 1, "bond_lengths_ang": {"Hf": [2.53], "surface Zr": [2.8]}, "height_over_the_clean_face's_outermost_heavy_atom_ang": 1.4, "binding_energy_eV": {"r²SCAN": 203.99, "HSE06": 204.04, "PBEsol": 204.01}, "shifts": [{"from": "free HfCl4's Cl bonded to Hf", "eV": {"r²SCAN": -2.14, "HSE06": -2.11, "PBEsol": -2.13}, "initial-state_part_in_r²SCAN_eV": -0.84, "final-state_part_in_r²SCAN_eV": -1.3}], "in_r²SCAN": {"bader_charge_without_and_with_the_hole_e": [-0.7, 0.03], "species'_gain_of_bader_electrons_with_the_hole": 0.23, "correction_for_the_hole's_images_already_included_eV": 2.49}}, {"line": "Cl 2p3/2", "atom": "Cl4", "which_is": "Cl in Cl2Hf, bonded to Hf", "atoms_like_it_with_itself": 1, "bond_lengths_ang": {"Hf": [2.33]}, "height_over_the_clean_face's_outermost_heavy_atom_ang": 3.1, "binding_energy_eV": {"r²SCAN": 204.0, "HSE06": 204.05, "PBEsol": 204.03}, "shifts": [{"from": "free HfCl4's Cl bonded to Hf", "eV": {"r²SCAN": -2.13, "HSE06": -2.1, "PBEsol": -2.11}, "initial-state_part_in_r²SCAN_eV": -1.09, "final-state_part_in_r²SCAN_eV": -1.04}], "in_r²SCAN": {"bader_charge_without_and_with_the_hole_e": [-0.62, 0.12], "species'_gain_of_bader_electrons_with_the_hole": 0.29, "correction_for_the_hole's_images_already_included_eV": 2.74}}, {"line": "Zr 3d5/2", "atom": "Zr5", "which_is": "surface Zr bonded to 7 O, and to Cl of the species", "atoms_like_it_with_itself": 1, "bond_lengths_ang": {"O": "2.00 to 2.38", "species Cl": [3.14]}, "height_over_the_clean_face's_outermost_heavy_atom_ang": -1.4, "binding_energy_eV": {"r²SCAN": 186.72, "HSE06": 186.75, "PBEsol": 186.41}, "shifts": [{"from": "the substrate's own line", "eV": {"r²SCAN": -0.01, "HSE06": -0.02, "PBEsol": -0.02}, "initial-state_part_in_r²SCAN_eV": -0.06, "final-state_part_in_r²SCAN_eV": 0.05}], "in_r²SCAN": {"bader_charge_without_and_with_the_hole_e": [2.63, 2.67], "correction_for_the_hole's_images_already_included_eV": 2.21}}, {"line": "O 1s", "atom": "O6", "which_is": "surface O bonded to 2 Zr, and to Hf of the species", "atoms_like_it_with_itself": 2, "bond_lengths_ang": {"Zr": [2.15, 2.27], "species Hf": [2.07]}, "height_over_the_clean_face's_outermost_heavy_atom_ang": -0.1, "binding_energy_eV": {"r²SCAN": 535.35, "HSE06": 535.4, "PBEsol": 535.5}, "shifts": [{"from": "the substrate's own line", "eV": {"r²SCAN": 0.2, "HSE06": 0.22, "PBEsol": 0.16}, "initial-state_part_in_r²SCAN_eV": 0.14, "final-state_part_in_r²SCAN_eV": 0.06}], "in_r²SCAN": {"bader_charge_without_and_with_the_hole_e": [-1.31, -0.81], "correction_for_the_hole's_images_already_included_eV": 2.32}}, {"line": "Zr 3d5/2", "atom": "Zr7", "which_is": "surface Zr bonded to 6 O, and to Cl of the species", "atoms_like_it_with_itself": 4, "bond_lengths_ang": {"O": [2.02, 2.1, 2.1, 2.14, 2.22, 2.27], "species Cl": [2.8]}, "height_over_the_clean_face's_outermost_heavy_atom_ang": -1.4, "binding_energy_eV": {"r²SCAN": 186.91, "HSE06": 186.97, "PBEsol": 186.57}, "shifts": [{"from": "the substrate's own line", "eV": {"r²SCAN": 0.18, "HSE06": 0.21, "PBEsol": 0.15}, "initial-state_part_in_r²SCAN_eV": 0.17, "final-state_part_in_r²SCAN_eV": 0.01}], "in_r²SCAN": {"bader_charge_without_and_with_the_hole_e": [2.61, 2.65], "range_of_the_like_atoms'_initial-state_shifts_from_this_one_eV": [-0.09, 0.13], "correction_for_the_hole's_images_already_included_eV": 2.22}}, {"line": "O 1s", "atom": "O8", "which_is": "surface O bonded to 3 Zr, and to Hf of the species", "atoms_like_it_with_itself": 1, "bond_lengths_ang": {"Zr": [2.16, 2.22, 2.7], "species Hf": [2.04]}, "height_over_the_clean_face's_outermost_heavy_atom_ang": -0.3, "binding_energy_eV": {"r²SCAN": 535.58, "HSE06": 535.63, "PBEsol": 535.74}, "shifts": [{"from": "the substrate's own line", "eV": {"r²SCAN": 0.43, "HSE06": 0.45, "PBEsol": 0.4}, "initial-state_part_in_r²SCAN_eV": 0.29, "final-state_part_in_r²SCAN_eV": 0.14}], "in_r²SCAN": {"bader_charge_without_and_with_the_hole_e": [-1.32, -0.82], "correction_for_the_hole's_images_already_included_eV": 2.31}}], "agreement_of_the_functionals": {"shifts_whose_sign_they_agree_on": 7, "shifts_whose_sign_they_disagree_on": 0, "other_shifts_within_0.1_eV_of_zero_in_one_or_more": 1, "their_mean_span": "0.04 eV, or 3% of the shifts' mean size"}, "clean_face's_top_atoms'_binding_energies_in_r²SCAN_eV": ["O bonded to 2 Zr, 0.0 Å deep: 534.21", "Zr bonded to 6 O, 1.4 Å deep: 186.75", "O bonded to 3 Zr, 0.4 Å deep: 534.88", "Zr bonded to 7 O, 1.4 Å deep: 186.50", "O bonded to 4 Zr, 2.1 Å deep: 535.05", "O bonded to 3 Zr, 0.9 Å deep: 534.73", "O bonded to 3 Zr, 2.5 Å deep: 534.99"], "structure": {"about": "In Å, with z along the outward normal. The atoms with lines are numbered, and the rest of the species and the slab's nearest atoms follow.", "cell_ang": [[11.97, 0.0, 0.0], [-4.981, 11.115, 0.0], [0.0, 0.0, 22.0]], "atoms": ["Hf1 0.00 0.00 0.00", "Cl2 5.63 -0.07 -0.12", "Cl3 -1.02 2.28 0.39", "Cl4 0.49 -0.71 2.16", "Zr5 5.46 2.12 -2.37", "O6 1.24 1.27 -1.06", "Zr7 -0.33 2.30 -2.33", "O8 0.88 -1.38 -1.22", "Cl -0.18 -3.89 -0.04", "O -1.67 -0.56 -0.91", "O 4.22 2.87 -1.00", "O -2.26 1.73 -2.30", "O 4.15 0.54 -2.66", "O 1.09 3.71 -2.96", "O -1.37 4.13 -2.22", "O 7.38 2.04 -1.46", "O 0.16 0.35 -3.06", "Zr 2.29 -0.13 -2.29", "O -0.64 2.30 -4.53", "Zr -0.82 -1.63 -2.61", "O 6.46 4.05 -2.88", "O 3.90 3.28 -3.52", "O 5.83 2.16 -4.70", "O 6.65 0.19 -3.10", "Zr 5.40 -1.33 -2.30", "Zr -0.80 -4.99 -2.31", "O 3.39 -1.84 -1.90", "Zr 2.20 -3.67 -1.76", "O 0.40 -3.36 -3.11", "O 1.20 -5.56 -1.82", "O 7.48 -1.80 -1.62", "O -2.06 -3.18 -2.39", "Zr 2.99 4.06 -1.93"]}, "run_times": ["the ground state of a slab in VASP, in PBEsol and then r²SCAN and then HSE06, with its answer to a field (113 atoms): 3,612 s on 16 vCPUs (AMD EPYC).", "a core hole of a slab in VASP, in PBEsol and then r²SCAN and then HSE06, 8 runs (113 atoms): 1,613 to 2,785 s each on 16 vCPUs (AMD EPYC, Intel Xeon)."]}